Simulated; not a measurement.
{"formula": "Ce3PuO4Cl4", "space_group": "P4mm", "property": "orbital make-up of the electronic states", "method": {"name": "r²SCAN+U (U = 1 eV on Ce and 1 eV on Pu), with Löwdin's projections of the states", "program": "dft", "known_error": "We haven't tested it with a U on an f shell, and without a U another choice of orbitals often changes a share by 10 to 60% of itself, and typically moves a centre by 0.1 eV, or by 0.3 for an early metal's d and 0.7 for a metal's p."}, "notes": ["The DFT code projects the states on free atoms' orbitals, made orthogonal by Löwdin's method, and our own script averages over energy, so counts and shares are approximate.", "A shell's centre is the mean energy of the middle 80% of its filled states, over all its element's atoms, and its marks are the means around their 10% and 90% points. Its count includes its share of the bonds, so a formally empty shell has one too.", "What a shell has below the lowest energy that is counted, as in the 2s bands of N, O and F, is left out, so its count can be short.", "Energies are from the valence-band top, and states are counted down to −12 eV. A shell may have gaps between its marks, so its centre is a mean and needn't be a level. Weight in a distant band can pull a mark far out, and the centre too.", "The U lowers the filled states of the shell that it acts on and raises the empty ones, so these figures depend on its size.", "In reality the 5f states of Pu are much changed by spin–orbit coupling and by correlation, which are left out, so their figures are only a rough guide.", "The shares of the highest filled and the lowest empty state are means over any states that are degenerate with them. Those within 0.3 eV can differ, since a flatter band nearby can outweigh that state.", "The rest of the states lies in shells that aren't named, such as most elements' outer s, or in no orbital, as between the atoms. Most metals' empty p shells aren't projected on, so their neighbours' counts and shares take in part of that weight.", "The d shells of Ce and Pu are wide enough to take in part of the neighbours' states, so their weight in the filled states can be too high.", "These states are calculated without spin–orbit coupling, which would split Ce 4f.", "The remaining notes are on the crystal's structure and ground state.", "In our tests on UO₂, CeO₂ and CeF₃, the gap in r²SCAN+U was about 1 to 3 eV too narrow (against the measured gaps in Chen and Kaltsoyannis, J. Phys. Chem. C 126, 11426, 2022; Lukens et al., Chemical Science, 2023; and Itoh et al., Journal of Luminescence, 2009).", "r²SCAN+U can choose the wrong magnetic order, or give one to a crystal that really has none."], "caution": "The crystal's structure or ground state is in some doubt; see the notes after the results.", "structure": {"cell": {"a": 4.064, "c": 13.78}, "sites": [["Ce", "1a", 0, 0, 0], ["Ce", "1a", 0, 0, 0.4974], ["Ce", "1b", 0.5, 0.5, 0.6723], ["Pu", "1b", 0.5, 0.5, 0.1738], ["O", "2c", 0.5, 0, 0.0871], ["O", "2c", 0.5, 0, 0.5846], ["Cl", "1a", 0, 0, 0.269], ["Cl", "1a", 0, 0, 0.7694], ["Cl", "1b", 0.5, 0.5, 0.3992], ["Cl", "1b", 0.5, 0.5, 0.9022]], "relaxed_in": "r²SCAN+U (U = 1 eV on Ce and 1 eV on Pu)", "starting_structure": "a calculated one, made by putting other elements into a structure from the Materials Project or the Crystallography Open Database and relaxing it with the learned potential PET-OMat"}, "values": {"filled_shells": {"Ce 5d": {"electrons_per_atom": 1.2, "centre_eV": -4.75, "lower_mark_eV": -5.8, "upper_mark_eV": -3.6}, "Ce 4f": {"electrons_per_atom": 1.2, "centre_eV": -0.49, "lower_mark_eV": -3.7, "upper_mark_eV": -0.1}, "Pu 6d": {"electrons_per_atom": 1.2, "centre_eV": -4.9, "lower_mark_eV": -6.0, "upper_mark_eV": -3.6}, "Pu 5f": {"electrons_per_atom": 5.2, "centre_eV": -1.32, "lower_mark_eV": -3.3, "upper_mark_eV": -0.7}, "O 2p": {"electrons_per_atom": 4.7, "centre_eV": -4.04, "lower_mark_eV": -5.2, "upper_mark_eV": -3.1}, "Cl 3p": {"electrons_per_atom": 5.4, "centre_eV": -4.62, "lower_mark_eV": -5.8, "upper_mark_eV": -3.4}}, "shares_within_0.3_eV_of_the_valence_band_top_percent": {"Ce 4f": 96, "O 2p": 1, "Ce 5d": 1}, "shares_within_0.3_eV_of_the_conduction_band_bottom_percent": {"Pu 5f": 86, "Pu 6d": 10, "Cl 3p": 1, "Ce 4f": 1, "Ce 5d": 1, "the rest": 1}, "shares_of_the_highest_filled_state_percent": {"Ce 4f": 89, "O 2p": 5, "Pu 5f": 3, "Ce 5d": 2}, "shares_of_the_lowest_empty_state_percent": {"Pu 5f": 83, "Pu 6d": 13, "Ce 5d": 2, "Ce 4f": 1, "the rest": 1}, "other_spins_edge_below_the_valence_band_top_eV": 2.84, "other_spins_edge_above_the_conduction_band_bottom_eV": 1.0, "top_and_bottom_have_opposite_spins": false}, "ground_state": {"method": "r²SCAN+U", "program": "dft", "energy_above_hull_meV_per_atom": 1, "magnetic_order": "ferromagnetic", "kind_of_order_is_decided_in_this_method": false}, "notes_on_the_results": {"notes": ["The remaining notes are on the crystal's structure and ground state.", "The ground state's moments on plutonium are the spins alone, without the orbital moments that spin–orbit coupling brings. The real moments on plutonium, and their order, may be quite different, or they may vanish.", "The magnetic order is undecided, since the lowest states are too close to rank with confidence.", "An order of the f orbitals strains the crystal by up to 0.2% and shifts atoms by up to 0.03 Å, which is averaged out in the structure that is given.", "The electrons with a U may settle in several states, and this is the lowest that a search found in this cell."]}, "run_times": {"this_property": ["r²SCAN+U single point with density of states (12 atoms, 147 k-points, 784-point k-mesh for the density of states, spin-polarised): 2.2 min on 16 vCPUs (AMD EPYC)."]}}